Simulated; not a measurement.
{"formula": "Sc5Ni2Si", "space_group": "I4/mcm", "property": "relaxed structure and formation energy", "method": {"name": "r²SCAN", "program": "dft", "known_error": "On alloys and other crystals with few anions or none in our tests, it missed measured formation enthalpies by 0.05 eV per atom and volumes by 1.5% on average. Its competing phases and elements may have used any of our builds. Put on one zero, their energies agreed within 0.13 meV per atom in nine of ten, but about one magnetic run in fifty ended in another state."}, "notes": ["A learned potential took the relaxation's first steps, and DFT finished it. No distortion of lower symmetry was looked for, except any that an order of spins or orbitals brings, so the crystal may be unstable against one.", "The hull is built from a list of measured and predicted phases of these elements, in the same method. Most of those were relaxed by a learned potential and then loosely by DFT, which in a few left the potential's cell as it was.", "In our tests the cohesive energies of 22 transition metals missed by 0.4 eV per atom on average, and a compound carries its elements' errors in proportion.", "The states at the Fermi level are averaged over about 0.1 eV.", "A label such as Sc1 counts that element's sites, in the structure's order.", "The formation energy is relative to hcp Sc (ferromagnetic in r²SCAN, unlike the real metal; the moments lower that metal by about 40 meV per Sc atom), ferromagnetic fcc Ni and diamond Si.", "Our list of phases has no other structure of this formula, so none was compared."], "structure": {"cell": {"a": 6.988, "c": 12.148}, "sites": [["Sc", "4c", 0, 0, 0], ["Sc", "16l", 0.1609, 0.6609, 0.144], ["Ni", "8h", 0.372, 0.872, 0], ["Si", "4a", 0, 0, 0.25]], "relaxed_in": "r²SCAN", "before_relaxation": {"source": "a calculated one from the Alexandria database", "space_group": "I4/mcm", "cell": {"a": 6.993, "c": 12.25}, "sites": [["Sc", "4c", 0, 0, 0], ["Sc", "16l", 0.1611, 0.6611, 0.1449], ["Ni", "8h", 0.3713, 0.8713, 0], ["Si", "4a", 0, 0, 0.25]]}}, "values": {"formation_energy_eV_per_atom": -0.48, "energy_above_hull_meV_per_atom": 36, "cohesive_energy_eV_per_atom": 4.74, "band_gap_eV": 0.0, "states_at_fermi_level_per_eV_per_atom": 0.94, "unenhanced_sommerfeld_coefficient_mJ_per_K2_per_mol_of_atoms": 2.21, "density_g_per_cm3": 4.15, "volume_Å3_per_atom": 18.54, "magnetic_order": "none", "dimensions_of_bonding": 3, "is_polar": false, "nearest_neighbours_Å": {"Ni–Ni": 2.53, "Sc–Ni": 2.68, "Sc–Si": 2.92}, "neighbours": {"Sc1": "4 Ni at 2.75 Å, 2 Si at 3.04 Å and 8 Sc at 3.15 Å", "Sc2": "3 Ni (2 at 2.68 and 1 at 2.72 Å), 2 Si at 2.92 Å and 7 Sc at 3.12 to 3.50 Å", "Ni": "1 Ni at 2.53 Å and 8 Sc (4 at 2.68, 2 at 2.72 and 2 at 2.75 Å)", "Si": "10 Sc (8 at 2.92 and 2 at 3.04 Å)"}, "lowest_mixture_of_other_formulas": [{"formula": "Sc2Ni", "space_group": "Pnma", "share_of_atoms": 0.5, "formation_energy_eV_per_atom": -0.337, "structure_is_by_analogy": true}, {"formula": "Sc5Si3", "space_group": "P6_3/mcm", "share_of_atoms": 0.333, "formation_energy_eV_per_atom": -0.81, "structure_is_from": "the Materials Project"}, {"formula": "ScNi", "space_group": "Pm-3m", "share_of_atoms": 0.167, "formation_energy_eV_per_atom": -0.466, "structure_is_from": "the Materials Project"}], "energy_above_that_mixture_meV_per_atom": 36}, "notes_on_the_results": {"notes": ["The relaxed crystal is itself among the listed phases, one from Alexandria.", "No lower state came from starting with parallel or opposed spins."]}, "run_times": {"relaxation_and_ground_state": ["The learned potential PET-OMat, first guess at the structure, which DFT may not use (16 atoms): 9 s on 4 vCPUs (AMD EPYC).", "r²SCAN single point, 11 runs (16 atoms): from 10 s (128 k-points, light settings) to 38 s (5×5×5 k-mesh, spin-polarised, light settings) on 4 vCPUs, summing to 5.0 min.", "r²SCAN single point, 7 runs (spin-polarised, light settings): from 13 s to 32 s (both of those: 16 atoms, 5×5×5 k-mesh) on 16 vCPUs, summing to 2.5 min.", "r²SCAN relaxation (16 atoms, 147 k-points, 5 steps): 10 s on 16 vCPUs (AMD EPYC).", "r²SCAN single point with band energies (16 atoms, 144 k-points, bands at 90 k-points): 18 s on 16 vCPUs (AMD EPYC).", "Together these used 68 vCPU-minutes."]}}